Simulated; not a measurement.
{"formula": "Rb2LiAlCl6", "space_group": "Fm-3m", "property": "Bader charges", "method": {"name": "r²SCAN+rVV10, with Bader's analysis of the density", "program": "our DFT code", "known_error": "In our tests on over 100 crystals, our DFT code's and VASP's mean charges of an element differed by 0.01 e in the median, and by about 0.3 e at most, in perchlorates, where our DFT code's match a calculation with all the electrons."}, "notes": ["A Bader charge is not an oxidation state: in a salt it's usually smaller, and in an alloy it also counts how the atoms share the space.", "Our own script averages the atoms' charges, and gives any maximum of the density on a bond between two like atoms of a non-metal or metalloid to those atoms.", "The remaining notes are on the crystal's structure and ground state.", "The gap of a halide in r²SCAN+rVV10 is typically 25 to 35% too narrow, by our tests."], "values": {"mean_charges_e": {"Rb": 0.87, "Li": 0.92, "Al": 2.48, "Cl": -0.86}, "mean_basin_volumes_Å3": {"Rb": 25.8, "Li": 3.7, "Al": 4.2, "Cl": 29.1}}, "structure": {"cell": {"a": 9.783}, "sites": [["Rb", "8c", 0.25, 0.25, 0.25], ["Li", "4a", 0, 0, 0], ["Al", "4b", 0.5, 0.5, 0.5], ["Cl", "24e", 0.2616, 0, 0]], "relaxed_in": "r²SCAN+rVV10", "starting_structure": "a calculated one from the Alexandria database"}, "ground_state": {"method": "r²SCAN+rVV10", "program": "our DFT code", "energy_above_hull_meV_per_atom": 0, "magnetic_order": "none"}, "run_times": {"this_property": ["Our DFT code, r²SCAN+rVV10 single point with Bader charges (10 atoms, 6×6×6 k-mesh): 27 s on 4 vCPUs (Intel Xeon)."]}}